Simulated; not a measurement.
{"formula": "PbWO4", "space_group": "I4_1/a", "property": "the elastic constants, and the bulk, shear and Young's moduli, in HSE06+D3", "method": {"name": "small strains in HSE06, starting from the crystal as relaxed in HSE06+D3", "program": "dft", "run_in": "HSE06+D3", "as_run": ["The DFT code strained the relaxed crystal in HSE06+D3. Its stresses are corrected for a coarse k-mesh by runs of r²SCAN+rVV10."], "in_general": "The crystal is relaxed in HSE06, with D3 dispersion if its ground state is in HSE06+D3 or has layers, chains or molecules, and strained slightly along each independent direction, in its magnetic order. Each cell's atoms are relaxed on a coarse k-mesh, and r²SCAN's change of stress on a fine one corrects for that, except in magnetic, correlated or nearly gapless insulators. The moduli are Hill's means at 0 K. The DFT code relaxes the crystal and each strained cell's atoms, and gives the stresses. Our own scripts combine them and fit the constants."}, "notes": ["The DFT code strained the relaxed crystal in HSE06+D3. Its stresses are corrected for a coarse k-mesh by runs of r²SCAN+rVV10."], "caution": "Some of these results are doubtful; see the notes after them.", "values": {"bulk_modulus_in_HSE06+D3_in_GPa": 74, "shear_modulus_in_HSE06+D3_in_GPa": 28, "Young's_modulus_in_HSE06+D3_in_GPa": 74}, "structure": {"origin_choice": 2, "cell": {"a": 5.444, "c": 11.921}, "sites": [["Pb", "4a", 0, 0.25, 0.125], ["W", "4b", 0, 0.25, 0.625], ["O", "16f", 0.1426, 0.0187, 0.7075]], "relaxed_in": "HSE06+D3", "starting_structure": "a measured one from the Crystallography Open Database"}, "notes_on_the_results": {"notes": ["Elastic constants in GPa (atoms relaxed under strains of about 1%, x along a and y in the plane of a and b): C₁₁ = 116, C₁₂ = 70.8, C₁₃ = 50.6, C₃₃ = 96.8, C₄₄ = 26.9, C₆₆ = 43.3, C₁₆ = −14.6.", "A polycrystal, by Hill's mean: bulk modulus 73.8 GPa, shear modulus 27.7 GPa, Young's modulus 73.9 GPa, Poisson's ratio 0.33.", "Held at the hybrid's lattice and not its own, and with its atoms relaxed, r²SCAN+rVV10 gives a bulk modulus of 82.3 GPa and a shear modulus of 28.0 GPa."], "on_the_method": {"caveats": ["D3's coefficients change steeply with this crystal's size, which may have given it a false cell, energy, modulus or magnetic order."]}}, "run_times": {"this_calculation": ["r²SCAN+rVV10 relaxation in a fixed cell for the elastic constants, 5 runs (12 atoms, 128 k-points): from 21 s (6 steps) to 2.4 min (8 steps) on 16 vCPUs, summing to 7.6 min.", "HSE06+D3 relaxation in a fixed cell for the elastic constants, 4 runs (12 atoms, 16 k-points): from 62 s (4 steps) to 4.7 min (7 steps) on 16 vCPUs (Intel Xeon), summing to 13 min.", "r²SCAN+rVV10 single point for the elastic constants, 6 runs (12 atoms): from 9 s (16 k-points) to 54 s (128 k-points) on 4 vCPUs (Intel Xeon), summing to 2.4 min.", "r²SCAN+rVV10 single point for the elastic constants, 2 runs (12 atoms, 128 k-points): 18 to 20 s each on 16 vCPUs (Intel Xeon).", "Together these used 5.8 vCPU-hours."]}}